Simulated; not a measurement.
{"formula": "AcCuAsH", "space_group": "P3m1", "property": "orbital make-up of the electronic states", "method": {"name": "r²SCAN, with Löwdin's projections of the states", "program": "our DFT code", "known_error": "In our tests on 61 crystals, our DFT code and VASP agreed within 0.05 eV on a centre and 1 point on a share nine times in ten, but another choice of orbitals often changes a share by 10 to 60% of itself, and typically moves a centre by 0.1 eV, or by 0.3 for an early metal's d and 0.7 for a metal's p."}, "notes": ["Our DFT code projects the states on free atoms' orbitals, made orthogonal by Löwdin's method, and our own script averages over energy, so counts and shares are approximate.", "A shell's centre is the mean energy of the middle 80% of its filled states, over all its element's atoms, and its marks are the means around their 10% and 90% points. Its count includes its share of the bonds, so a formally empty shell has one too.", "Energies are from the valence-band top, and states are counted down to −12 eV, or −17 for Ac 6d, As 4s and As 4p. A shell may have gaps between its marks, so its centre is a mean and needn't be a level. Weight in a distant band can pull a mark far out, and the centre too.", "The shares of the highest filled and the lowest empty state are means over any states that are degenerate with them. Those within 0.3 eV can differ, since a flatter band nearby can outweigh that state.", "The rest of the states lies in shells that aren't named, such as most elements' outer s, or in no orbital, as between the atoms. Most metals' empty p shells aren't projected on, so their neighbours' counts and shares take in part of that weight.", "The d shell of Ac is wide enough to take in part of the neighbours' states, so its weight in the filled states can be too high.", "The f shell of Ac is empty in the free atom, so its count is mixed in from other states, and its weight in the filled states depends much on the projection.", "r²SCAN puts the empty f levels of Ac too low, so their share of the lowest empty states can be too high.", "The values leave out spin–orbit coupling."], "caution": "The crystal's structure or ground state is in some doubt; see the notes after the results.", "structure": {"cell": {"a": 4.286, "c": 4.54}, "sites": [["Ac", "1a", 0, 0, 0], ["Cu", "1b", "1/3", "2/3", 0.4551], ["As", "1c", "2/3", "1/3", 0.5281], ["H", "1b", "1/3", "2/3", 0.0774]], "relaxed_in": "r²SCAN", "starting_structure": "a calculated one from the Alexandria database"}, "values": {"filled_shells": {"Ac 6d": {"electrons_per_atom": 2.1, "centre_eV": null, "lower_mark_eV": null, "upper_mark_eV": -1.0}, "Ac 5f": {"electrons_per_atom": 0.5, "centre_eV": -3.09, "lower_mark_eV": -8.7, "upper_mark_eV": -0.8}, "Cu 3d": {"electrons_per_atom": 9.7, "centre_eV": -2.83, "lower_mark_eV": -4.0, "upper_mark_eV": -1.5}, "As 4s": {"electrons_per_atom": 1.5, "centre_eV": -10.78, "lower_mark_eV": -11.7, "upper_mark_eV": -8.7}, "As 4p": {"electrons_per_atom": 3.9, "centre_eV": -2.74, "lower_mark_eV": -5.0, "upper_mark_eV": -0.9}, "H 1s": {"electrons_per_atom": 1.1, "centre_eV": -4.76, "lower_mark_eV": -6.0, "upper_mark_eV": -1.2}}, "shares_within_0.3_eV_of_the_valence_band_top_percent": {"As 4p": 49, "Cu 3d": 28, "Ac 5f": 10, "Ac 6d": 8, "H 1s": 1, "the rest": 3}, "shares_within_0.3_eV_of_the_conduction_band_bottom_percent": {"Ac 6d": 50, "Ac 5f": 13, "As 4s": 10, "As 4p": 9, "Cu 3d": 1, "H 1s": 1, "the rest": 16}, "shares_of_the_highest_filled_state_percent": {"As 4p": 56, "Cu 3d": 29, "Ac 5f": 12, "Ac 6d": 1, "the rest": 3}, "shares_of_the_lowest_empty_state_percent": {"Ac 6d": 51, "Ac 5f": 14, "As 4s": 11, "As 4p": 7, "the rest": 17}}, "ground_state": {"method": "r²SCAN", "program": "our DFT code", "energy_above_hull_meV_per_atom": 0, "magnetic_order": "none"}, "notes_on_the_results": {"notes": ["Part of Ac 6d lies far down, among the s bands, which pull its lower mark down to −9.6 eV, and can pull its centre too, which comes out at −3.55 eV, so neither is given as a value.", "The remaining notes are on the crystal's structure and ground state.", "In r²SCAN, a gap as narrow as this crystal's is often half the real one, or less."]}, "run_times": {"this_property": ["Our DFT code, r²SCAN single point with density of states (4 atoms, 448 k-points, 2,700-point k-mesh for the density of states): 56 s on 4 vCPUs (Intel Xeon)."]}}